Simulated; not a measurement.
{"formula": "Mg3Zn", "space_group": "Cmcm", "property": "optical response and colour of a metal", "method": {"name": "r²SCAN", "program": "dft", "known_error": "In our tests on 21 metals, its reflectance near 633 nm missed the measured one by 4 percentage points in the median, but by 19 to 28 in copper, TiN and AuAl₂, and in an earlier test by 38 in VN."}, "notes": ["The spectrum is that of independent particles, without local fields or spin–orbit coupling. The free electrons' damping isn't calculated, but taken as 0.1 eV. The transitions between bands are smeared by 0.1 eV, and their lifetimes, which would smooth peaks and dips, are left out.", "A reflectance is a flat surface's at normal incidence, and the colour is that of its mirror reflection in daylight. They and ε are means over polarisations. The film is free-standing and has that mean ε, and the sunlight is AM1.5G. The sphere is far smaller than the wavelength, and a value for a range is a mean over photon energy.", "The lowest plasmon is taken as the first energy at which ε₁ rises through zero with an ε₂ under 2, or under 5 if that zero is sharp. The strongest peak of energy loss can lie far higher. Over 8 eV ε₁ often grazes zero, so the plasmon can be many eV wide, and another zero could have counted. Its energy hasn't been tested against measurement."], "caution": "The crystal's structure or ground state is in some doubt; see the notes after the results.", "values": {"unscreened_plasma_energy_of_free_electrons_eV": 6.22, "least_unscreened_plasma_energy_over_polarisations_eV": 6.0, "polarisation_of_plasmon_and_onset": "none, as they are those of the mean ε", "lowest_plasmon_eV": 11.35, "interband_onset_eV": null, "reflectance_percent": {"450 nm": 87, "550 nm": 87, "633 nm": 86, "650 nm": 85}, "permittivity_at_633_nm": {"ε1": -36, "ε2": 20}, "interband_ε2": {"0.5 eV": 112, "0.75 eV": 79, "1 eV": 97, "1.25 eV": 58, "1.5 eV": 43, "2 eV": 18, "3 eV": 4.2, "5 eV": 0.86}, "plasmonic_quality_−ε1/ε2_at_633_nm": 1.8, "colour_CIELAB": {"L*": 95, "a*": 0, "b*": -1, "C*": 1}, "sunlight_absorbed_by_an_opaque_piece_percent": 15, "daylight_through_a_10_nm_film_percent": 16, "width_of_hyperbolic_range_eV": 0.0, "absorption_of_a_small_sphere_in_water_um2_per_um3": {"400 to 700 nm": 5.3, "700 to 1350 nm": 1.6}, "mean_interband_ε2_from_800_to_2500_nm": 75}, "structure": {"cell": {"a": 3.219, "b": 10.952, "c": 9.059}, "sites": [["Mg", "4c", 0, 0.0395, 0.25], ["Mg", "8f", 0, 0.3643, 0.0348], ["Zn", "4c", 0, 0.7551, 0.25]], "relaxed_in": "r²SCAN", "starting_structure": "a calculated one from the Open Quantum Materials Database"}, "ground_state": {"method": "r²SCAN", "program": "dft", "energy_above_hull_meV_per_atom": 10, "magnetic_order": "none"}, "notes_on_the_results": {"notes": ["The free electrons' plasma energy is 6.22 eV (6.4 along a, 6.0 along b and 6.3 along c). With the transitions between bands, the lowest plasmon lies at 11.35 eV, where the mean ε₁ rises through zero and ε₂, with the free electrons' part, is 0.20.", "The mean ε₂ of the transitions between bands is already over 1 at 0.3 eV, the lowest energy that is looked at, so no onset is given. But it falls under 1 higher up. Counting only energies below 5 eV, it stays there longest from 4.79 eV, and that stretch lasts up to 19 eV, as far as is looked. A clear window, in which it stays under 1 just above the plasmon, is looked for only where the plasmon lies under 5 eV.", "At 633 nm, depending on the polarisation, it reflects 86% along a, 87% along b and 84% along c, a contrast of 2 points by the unrounded values.", "The absorption of a small sphere of it in water has no strong, clear peak between 0.5 and 5 eV, but rises to 231 μm² per μm³ by 5 eV. The sphere's plasmon needs ε₁ near −3.5 and a small ε₂.", "From 0.79 eV to 0.97 eV, ε₁ is negative for one polarisation and positive for another. But to count as hyperbolic it has to be larger in size than ε₂ in both, and no such range is 0.05 eV wide. Within that stretch it comes nearest at 0.88 eV, where ε is −96 + 75i along a, 27 + 105i along b and −9.1 + 63i along c.", "The remaining notes are on the crystal's structure and ground state.", "Learned potentials relaxed some other structures of this formula and put them higher, and DFT didn't calculate them, so one may still be lower."]}, "run_times": {"this_property": ["r²SCAN single point with independent-particle optics (8 atoms, 432 k-points, 216-point k-mesh for the optics, 91 bands, k·p interpolation between the k-points): 94 s on 4 vCPUs (AMD EPYC)."]}}